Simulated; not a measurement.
{"series": "Permittivity and gap: rock-salt CaO with n times 1 Be for Ca, with its cations in a quasi-random order, stress-free", "what_changes": "the share", "about": "These values are gathered from the members' own records, and the series may have further members that aren't given here. A pair of members is compared in the methods that have both. The methods disagree on it if two put it in opposite orders, each by more than any stated margin, and it's otherwise too close to tell if one is within that margin. Signs are counted likewise. A percentage is null where the mean size is within the margin. Agreement between methods doesn't show that they're right.", "quantities": [{"quantity": "1000 over the mean static permittivity", "methods_and_checks": [{"for": ["n = 0"], "about": "DFT in VASP at 0 K, in small ordered cells, from structures that the learned potential PET-MAD proposed. Each functional has its own relaxations. Of the checks against measurements that bear on such cells, r²SCAN+rVV10 passed 2 and missed none, as the members' records say."}, {"for": ["n = 1 in 16 formula units, Ca₁₅BeO₁₆", "n = 2 in 16 formula units, Ca₁₄Be₂O₁₆", "n = 4 in 16 formula units, Ca₁₂Be₄O₁₆", "n = 8 in 16 formula units, Ca₈Be₈O₁₆"], "about": "DFT in VASP at 0 K, in small ordered cells, from structures that the learned potential PET-MAD proposed. Each functional has its own relaxations. Of the checks against measurements that bear on such cells, r²SCAN+rVV10 passed 2 and missed 1, as the members' records say. It missed the check of changes with doping and alloying. A doped cell is one arrangement in one shape of cell, either of which can decide the sign of a change."}], "members": [{"member": "n = 0", "r²SCAN+rVV10": 70.5, "PBEsol": 63.6, "LDA": 67.1}, {"member": "n = 1 in 16 formula units, Ca₁₅BeO₁₆", "note": "By formal charges, its ions' shifts give a polarisation in µC/cm² of 13.8 in r²SCAN+rVV10, 13.8 in PBEsol and 14 in the LDA.", "r²SCAN+rVV10": 75.4, "PBEsol": 68.7, "LDA": 72.6}, {"member": "n = 2 in 16 formula units, Ca₁₄Be₂O₁₆", "r²SCAN+rVV10": 80.9, "PBEsol": 74.1, "LDA": 78.4}, {"member": "n = 4 in 16 formula units, Ca₁₂Be₄O₁₆", "note": "As the cell repeats, its added Be atoms form endless rows of sites under 4 Å apart. By formal charges, its ions' shifts give a polarisation in µC/cm² of 15.4 in r²SCAN+rVV10, 15.3 in PBEsol and 15.6 in the LDA.", "r²SCAN+rVV10": 92.3, "PBEsol": 85.7, "LDA": 90.2}, {"member": "n = 8 in 16 formula units, Ca₈Be₈O₁₆", "note": "As the cell repeats, its added Be atoms form an endless network of sites under 4 Å apart. By formal charges, its ions' shifts give a polarisation in µC/cm² of 46.2 in r²SCAN+rVV10, 45.8 in PBEsol and 46.6 in the LDA. Its own record lists a doubt.", "r²SCAN+rVV10": 99.1, "PBEsol": 93.4, "LDA": 99.3}], "agreement": {"margin": 0.8, "all methods": {"on_each_member's_sign": {"agree": 5, "disagree": 0}, "on_each_pair's_order": {"agree": 10, "disagree": 0}}, "PBEsol against r²SCAN+rVV10": {"on_each_member's_sign": {"agree": 5, "disagree": 0}, "on_each_pair's_order": {"agree": 10, "disagree": 0}, "mean_difference": -6.54, "mean_absolute_difference_as_percent_of_the_mean_size": 7.8, "mean_absolute_difference_in_changes_between_members_as_percent_of_their_mean_size": 3.5}, "LDA against r²SCAN+rVV10": {"on_each_member's_sign": {"agree": 5, "disagree": 0}, "on_each_pair's_order": {"agree": 10, "disagree": 0}, "mean_difference": -2.12, "mean_absolute_difference_as_percent_of_the_mean_size": 2.6, "mean_absolute_difference_in_changes_between_members_as_percent_of_their_mean_size": 10.7}}}, {"quantity": "the permittivity between fields of ±1 MV/cm along the most polarisable axis", "methods_and_checks": [{"for": ["n = 0"], "about": "DFT in VASP at 0 K, in small ordered cells, from structures that the learned potential PET-MAD proposed. Each functional has its own relaxations. For such cells it has no check against measurements."}, {"for": ["n = 1 in 16 formula units, Ca₁₅BeO₁₆", "n = 2 in 16 formula units, Ca₁₄Be₂O₁₆", "n = 4 in 16 formula units, Ca₁₂Be₄O₁₆", "n = 8 in 16 formula units, Ca₈Be₈O₁₆"], "about": "DFT in VASP at 0 K, in small ordered cells, from structures that the learned potential PET-MAD proposed. Each functional has its own relaxations. For such cells it has no check against measurements. A doped cell is one arrangement in one shape of cell, either of which can decide the sign of a change."}], "members": [{"member": "n = 0", "r²SCAN+rVV10": 14.2, "PBEsol": 15.7, "LDA": 14.9}, {"member": "n = 1 in 16 formula units, Ca₁₅BeO₁₆", "r²SCAN+rVV10": 13.3, "PBEsol": 14.6, "LDA": 13.8}, {"member": "n = 2 in 16 formula units, Ca₁₄Be₂O₁₆", "r²SCAN+rVV10": 12.6, "PBEsol": 13.9, "LDA": 13.1}, {"member": "n = 4 in 16 formula units, Ca₁₂Be₄O₁₆", "note": "As the cell repeats, its added Be atoms form endless rows of sites under 4 Å apart.", "r²SCAN+rVV10": 11.2, "PBEsol": 12.2, "LDA": 11.5}, {"member": "n = 8 in 16 formula units, Ca₈Be₈O₁₆", "note": "As the cell repeats, its added Be atoms form an endless network of sites under 4 Å apart. Its own record lists a doubt.", "r²SCAN+rVV10": 11.4, "PBEsol": 12.5, "LDA": 11.7}], "agreement": {"margin": 0.4, "all methods": {"on_each_member's_sign": {"agree": 5, "disagree": 0}, "on_each_pair's_order": {"agree": 9, "disagree": 0, "too_close_to_tell": 1}}, "PBEsol against r²SCAN+rVV10": {"on_each_member's_sign": {"agree": 5, "disagree": 0}, "on_each_pair's_order": {"agree": 9, "disagree": 0, "too_close_to_tell": 1}, "mean_difference": 1.24, "mean_absolute_difference_as_percent_of_the_mean_size": 9.9, "mean_absolute_difference_in_changes_between_members_as_percent_of_their_mean_size": 15.2}, "LDA against r²SCAN+rVV10": {"on_each_member's_sign": {"agree": 5, "disagree": 0}, "on_each_pair's_order": {"agree": 9, "disagree": 0, "too_close_to_tell": 1}, "mean_difference": 0.46, "mean_absolute_difference_as_percent_of_the_mean_size": 3.7, "mean_absolute_difference_in_changes_between_members_as_percent_of_their_mean_size": 12.7}}}, {"quantity": "the gap, in eV", "methods_and_checks": [{"for": ["n = 0"], "about": "DFT in VASP at 0 K, in small ordered cells, from structures that the learned potential PET-MAD proposed. Each functional has its own relaxations, but for the hybrids and any G₀W₀, which are on the r²SCAN+rVV10 structures. Of the checks against measurements that bear on such cells, HSE06 passed 1 and missed none, as the members' records say."}, {"for": ["n = 1 in 16 formula units, Ca₁₅BeO₁₆", "n = 2 in 16 formula units, Ca₁₄Be₂O₁₆", "n = 4 in 16 formula units, Ca₁₂Be₄O₁₆", "n = 8 in 16 formula units, Ca₈Be₈O₁₆"], "about": "DFT in VASP at 0 K, in small ordered cells, from structures that the learned potential PET-MAD proposed. Each functional has its own relaxations, but for the hybrids and any G₀W₀, which are on the r²SCAN+rVV10 structures. Of the checks against measurements that bear on such cells, HSE06 passed 1 and missed none, as the members' records say. A doped cell is one arrangement in one shape of cell, either of which can decide the sign of a change."}], "members": [{"member": "n = 0", "r²SCAN+rVV10": 4.16, "PBEsol": 3.54, "LDA": 3.44, "HSE06": 5.34, "dielectric-dependent hybrid": 6.17, "G₀W₀": 6.41}, {"member": "n = 1 in 16 formula units, Ca₁₅BeO₁₆", "r²SCAN+rVV10": 4.29, "PBEsol": 3.69, "LDA": 3.59, "HSE06": 5.46, "dielectric-dependent hybrid": 6.34}, {"member": "n = 2 in 16 formula units, Ca₁₄Be₂O₁₆", "r²SCAN+rVV10": 4.51, "PBEsol": 3.92, "LDA": 3.82, "HSE06": 5.71, "dielectric-dependent hybrid": 6.66}, {"member": "n = 4 in 16 formula units, Ca₁₂Be₄O₁₆", "note": "As the cell repeats, its added Be atoms form endless rows of sites under 4 Å apart.", "r²SCAN+rVV10": 4.66, "PBEsol": 4.07, "LDA": 4.18, "HSE06": 5.71, "dielectric-dependent hybrid": 6.75}, {"member": "n = 8 in 16 formula units, Ca₈Be₈O₁₆", "note": "As the cell repeats, its added Be atoms form an endless network of sites under 4 Å apart. Its own record lists a doubt.", "r²SCAN+rVV10": 4.25, "PBEsol": 3.78, "LDA": 3.86, "HSE06": 5.38, "dielectric-dependent hybrid": 6.58}], "agreement": {"margin": 0.02, "all methods": {"on_each_member's_sign": {"agree": 5, "disagree": 0}, "on_each_pair's_order": {"agree": 7, "disagree": 2, "too_close_to_tell": 1}}, "PBEsol against r²SCAN+rVV10": {"on_each_member's_sign": {"agree": 5, "disagree": 0}, "on_each_pair's_order": {"agree": 9, "disagree": 1}, "mean_difference": -0.574, "mean_absolute_difference_as_percent_of_the_mean_size": 13.1, "mean_absolute_difference_in_changes_between_members_as_percent_of_their_mean_size": 24.6}, "LDA against r²SCAN+rVV10": {"on_each_member's_sign": {"agree": 5, "disagree": 0}, "on_each_pair's_order": {"agree": 8, "disagree": 2}, "mean_difference": -0.596, "mean_absolute_difference_as_percent_of_the_mean_size": 13.6, "mean_absolute_difference_in_changes_between_members_as_percent_of_their_mean_size": 69.8}, "HSE06 against r²SCAN+rVV10": {"on_each_member's_sign": {"agree": 5, "disagree": 0}, "on_each_pair's_order": {"agree": 9, "disagree": 0, "too_close_to_tell": 1}, "mean_difference": 1.15, "mean_absolute_difference_as_percent_of_the_mean_size": 26.2, "mean_absolute_difference_in_changes_between_members_as_percent_of_their_mean_size": 27.8}, "dielectric-dependent hybrid against r²SCAN+rVV10": {"on_each_member's_sign": {"agree": 5, "disagree": 0}, "on_each_pair's_order": {"agree": 9, "disagree": 1}, "mean_difference": 2.13, "mean_absolute_difference_as_percent_of_the_mean_size": 48.6, "mean_absolute_difference_in_changes_between_members_as_percent_of_their_mean_size": 58.7}}}]}